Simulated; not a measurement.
{"formula": "Y3Mg3Ir2Al", "space_group": "P-62m", "property": "optical response and colour of a metal", "method": {"name": "r²SCAN", "program": "dft", "known_error": "In our tests on 21 metals, its reflectance near 633 nm missed the measured one by 4 percentage points in the median, but by 19 to 28 in copper, TiN and AuAl₂, and in an earlier test by 38 in VN."}, "notes": ["The spectrum is that of independent particles, without local fields or spin–orbit coupling. The free electrons' damping isn't calculated, but taken as 0.1 eV. The transitions between bands are smeared by 0.1 eV, and their lifetimes, which would smooth peaks and dips, are left out.", "A reflectance is a flat surface's at normal incidence, and the colour is that of its mirror reflection in daylight. They and ε are means over polarisations. The film is free-standing and has that mean ε, and the sunlight is AM1.5G. The sphere is far smaller than the wavelength, and a value for a range is a mean over photon energy.", "The lowest plasmon is taken as the first energy at which ε₁ rises through zero with an ε₂ under 2, or under 5 if that zero is sharp. The strongest peak of energy loss can lie far higher. Over 8 eV ε₁ often grazes zero, so the plasmon can be many eV wide, and another zero could have counted. Its energy hasn't been tested against measurement."], "values": {"unscreened_plasma_energy_of_free_electrons_eV": 3.66, "least_unscreened_plasma_energy_over_polarisations_eV": 2.8, "polarisation_of_plasmon_and_onset": "along c", "lowest_plasmon_eV": 13.11, "interband_onset_eV": null, "reflectance_percent": {"450 nm": 59, "550 nm": 58, "633 nm": 61, "650 nm": 62}, "permittivity_at_633_nm": {"ε1": -7.1, "ε2": 22}, "interband_ε2": {"0.5 eV": 84, "0.75 eV": 52, "1 eV": 33, "1.25 eV": 27, "1.5 eV": 26, "2 eV": 21, "3 eV": 13, "5 eV": 4.7}, "plasmonic_quality_−ε1/ε2_at_633_nm": 0.32, "colour_CIELAB": {"L*": 81, "a*": 2, "b*": 0, "C*": 2}, "sunlight_absorbed_by_an_opaque_piece_percent": 37, "daylight_through_a_10_nm_film_percent": 22, "width_of_hyperbolic_range_eV": 0.0, "absorption_of_a_small_sphere_in_water_um2_per_um3": {"400 to 700 nm": 15, "700 to 1350 nm": 5.3}, "mean_interband_ε2_from_800_to_2500_nm": 40}, "structure": {"cell": {"a": 7.296, "c": 4.175}, "sites": [["Y", "3f", 0.4262, 0, 0], ["Mg", "3g", 0.7486, 0, 0.5], ["Ir", "2d", "1/3", "2/3", 0.5], ["Al", "1a", 0, 0, 0]], "relaxed_in": "r²SCAN", "starting_structure": "a calculated one from the Open Quantum Materials Database"}, "ground_state": {"method": "r²SCAN", "program": "dft", "energy_above_hull_meV_per_atom": 102, "magnetic_order": "none"}, "notes_on_the_results": {"notes": ["The free electrons' plasma energy is 3.66 eV (2.8 across c and 4.9 along c). The plasmon is given for light polarised along c, where the crystal conducts best. That polarisation's ε₁ first rises through zero at 1.55 eV, but with an ε₂ of 13 that is too damped to count as a plasmon. The lowest zero that is sharp, or has little loss, is the plasmon at 13.11 eV.", "For light polarised along c, the ε₂ of the transitions between bands is already over 1 at 0.3 eV, the lowest energy that is looked at, so no onset is given. A clear window, in which it stays under 1 just above the plasmon, is looked for only where the plasmon lies under 5 eV.", "At 633 nm, by axis, ε is −11 + 24i across c and 0.54 + 19i along c. Depending on the polarisation, it reflects 66% across c and 52% along c, a contrast of 14 points.", "The absorption of a small sphere of it in water has no strong, clear peak between 0.5 and 5 eV, but rises to 111 μm² per μm³ by 5 eV. The sphere's plasmon needs ε₁ near −3.5 and a small ε₂.", "From 1.62 eV to 1.99 eV, ε₁ is negative for one polarisation and positive for another, and that is the widest of several such stretches. But to count as hyperbolic it has to be larger in size than ε₂ in both, and no such range is 0.05 eV wide. Within that stretch it comes nearest at 1.84 eV, where ε is −12 + 31i across c and 2.3 + 17i along c."]}, "run_times": {"this_property": ["r²SCAN single point with independent-particle optics (9 atoms, 396 k-points, 132 bands, k·p interpolation between the k-points): 2.1 min on 4 vCPUs (Intel Xeon)."]}}